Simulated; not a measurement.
{"formula": "CsBaSb", "space_group": "P6_3/mmc", "property": "electric field gradients and quadrupole couplings", "method": {"name": "r²SCAN+rVV10", "program": "dft", "known_error": "In our tests on 74 crystals, 83 quadrupole couplings of various elements lay typically 10% from the measured ones, and within 25% four times in five, though small ones can be far off."}, "notes": ["The gradients are for atoms at rest. Vzz is the tensor's principal value of largest size. A coupling is the size of eQVzz/h, for the isotope's tabulated quadrupole moment Q (Stone, IAEA, INDC(NDS)-0833, 2021).", "Spin–orbit coupling is left out, which can move the gradients at and beside Sb. In our tests it moved some heavy elements' by next to nothing, and Bi's in Bi₂Se₃ by over half.", "The remaining notes are on the crystal's structure and ground state.", "Without spin–orbit coupling, a narrow gap in r²SCAN+rVV10 of a compound of Sb, Te, Hg or Tl can be too wide as well as too narrow."], "values": {"sites": {"Cs": {"Vzz_1e21_V_per_m2": 9.78, "asymmetry": 0.0, "isotope": "133Cs", "quadrupole_coupling_size_MHz": 0.811, "highest_NQR_line_MHz": 0.174}, "Ba": {"Vzz_1e21_V_per_m2": -5.01, "asymmetry": 0.0, "isotope": "137Ba", "quadrupole_coupling_size_MHz": 28.6, "highest_NQR_line_MHz": 14.3}, "Sb": {"Vzz_1e21_V_per_m2": 1.18, "asymmetry": 0.0, "Vzz_axis": "along c (towards a neighbouring Ba)", "isotope": "121Sb", "quadrupole_coupling_size_MHz": 15.4, "highest_NQR_line_MHz": 4.63}}}, "structure": {"cell": {"a": 6.172, "c": 7.514}, "sites": [["Cs", "2a", 0, 0, 0], ["Ba", "2c", "1/3", "2/3", 0.25], ["Sb", "2d", "1/3", "2/3", 0.75]], "relaxed_in": "r²SCAN+rVV10", "starting_structure": "a calculated one from the Alexandria database"}, "ground_state": {"method": "r²SCAN+rVV10", "program": "dft", "energy_above_hull_meV_per_atom": 0, "magnetic_order": "none"}, "notes_on_the_results": {"notes": ["By Löwdin's projections, Sb's p orbital along the axis of Vzz holds 1.33 electrons, and the two across it 1.30 each on average. These counts move charge from anions to cations, so they compare only between sites with like neighbours, and to about 0.03 electron. In our tests an imbalance of under 0.2 electron followed the gradient poorly."]}, "run_times": {"this_property": ["r²SCAN+rVV10 single point with electric field gradients (6 atoms, 180 k-points): 8 s on 4 vCPUs (Intel Xeon).", "r²SCAN+rVV10 single point (6 atoms, 180 k-points): 10 s on 4 vCPUs (Intel Xeon).", "Together these used 72 vCPU-seconds."]}}